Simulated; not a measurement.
{"material": "AlN with Zn on 16.7% of the cation sites and Si on 16.7% of the cation sites, stress-free", "wanted": "its permittivity, stiffness and piezoelectric constants", "series": ["AlN with 8 X on cation sites and 8 Si on cation sites, in a cell of 48 formula units, stress-free: the element X changes", "AlN with 8 Zn on cation sites and 8 X on cation sites, in a cell of 48 formula units, stress-free: the element X changes", "AlN with n Zn on cation sites and n Si on cation sites, in a cell of 48 formula units, stress-free: the number n changes"], "method": "Plane-wave PAW DFT in our DFT code, at 0 K, in a neutral periodic cell of 48 formula units, Al32Zn8Si8N48, with a smooth cutoff centred at 570 eV (510 in HSE06). Structures were searched with the learned potential PET-MAD, and relaxed on the forces of r²SCAN+rVV10. The cations are in one fixed quasi-random arrangement. The cell's a and c are relaxed, and it keeps its hexagonal shape. Values in r²SCAN, PBEsol, LDA and HSE06 are each relaxed again in that functional, on its own lattice. Gaps are between the last filled and the first empty level on four k-points that include Γ, after a search for lower electronic states. Optical permittivities and Born charges are by perturbation theory, on k-points that our DFT code refines. The ions' harmonic response, the stiffness and the Berry phases are by finite differences on the k-point (¼, ¼, ¼), and in HSE06 on those four points.", "definitions": "Permittivities are relative and at fixed strain, stiffnesses are at fixed field, and piezoelectric constants are the proper ones. All are those of one domain, with no part from moving walls, hopping defects or a change of phase. Axis 3 is c, from a cation to the anion that it bonds along c, and the tensors are averaged about it. d33f = e33/C33 and e31f = e31 − e33·C13/C33 are a clamped film's, kt² = e33²/(e33² + ε₀·ε33·C33), and the sound speed is the longitudinal one at open circuit. The effective polar frequency is that at which one vibration with all the Born charges' strength would give the ions' part of the permittivity. The shifts are means along axis 3, for a field or a strain along it, and linearity is tested only there. Coordinations are Hoppe's effective ones.", "known_errors": ["Mean errors of r²SCAN+rVV10 against measurements at room temperature, with marks that were set beforehand: undoped wurtzites' stiffness, 5% on 15 values (mark 10%); undoped wurtzites' piezoelectric constants, 17% on 6 values (mark 20%); undoped wurtzites' static permittivity, 8% on 5 values (mark 15%); AlScN's stiffness, 5% on 14 values (mark 10%) and 8% on 6 changes with doping (mark 50%); AlScN's piezoelectric constants e, 10% on 11 values (mark 20%) and 22% on 2 changes with doping (mark 50%); AlScN's piezoelectric constants d, 13% on 7 values (mark 30%); d33 in wurtzite alloys other than AlScN, 57% on 4 values (mark 30%), which misses; their gain in d33, 37% on 6 changes with doping (mark 50%); AlN alloys' coupling, 36% on 7 values (mark 30%) and 65% on 2 changes with doping (mark 50%), which misses; AlN alloys' sound speed, 6% on 5 values (mark 7%) and 20% on 3 changes with doping (mark 50%); AlN alloys' static permittivity, 19% on 8 values (mark 20%); wurtzites' optical permittivity, 12% on 11 values (mark 10%) and 37% on 5 changes with doping (mark 50%), which misses.", "For AlN and its alloys alone, the sizes were off by these amounts: static permittivity −35 to +15% (9 values); constants e −13 to +24% (14 values); constants d −22 to +28% (9 values); coupling −4 to +94% (7 values); stiffness −16 to +14% (19 values); optical permittivity −6 to −3% (3 values).", "Most alloys' measured values are films' or resonators', and laboratories differ by up to about half, so that error may not all be the method's. Strained films, GaN's piezoelectric constants and hosts other than AlN, GaN and ZnO weren't checked against measurements.", "Against denser k-meshes, in three alloys, the semilocal permittivities, stiffnesses and e33 moved by 0.2% at most, and the shears' e by under 2%.", "In 8 polar cells VASP, along our DFT code's patterns of shifts, differed on average by 12.6% in the ions' part of ε33, 1.2% in e33 and 0.3% in C33.", "In 12 nitride alloys, the standard deviation between two or three quasi-random arrangements was 0 to 8% in e33, 1 to 12% in d33f and 0 to 5% in ε33."], "phases": {"wurtzite": {"static_permittivity_33": {"r²SCAN+rVV10": 9.68, "r²SCAN": 9.73, "PBEsol": 10.36, "LDA": 10.05, "HSE06": 9.64}, "static_permittivity_11": {"r²SCAN+rVV10": 8.52, "r²SCAN": 8.56, "PBEsol": 9.08, "LDA": 8.83, "HSE06": 8.45}, "optical_permittivity_33": {"r²SCAN+rVV10": 4.66, "r²SCAN": 4.64, "PBEsol": 5.09, "LDA": 4.98, "HSE06": 4.52}, "optical_permittivity_11": {"r²SCAN+rVV10": 4.47, "r²SCAN": 4.45, "PBEsol": 4.86, "LDA": 4.76, "HSE06": 4.35}, "e33_C_per_m2": {"r²SCAN+rVV10": 1.19, "r²SCAN": 1.14, "PBEsol": 1.26, "LDA": 1.33, "HSE06": 1.2}, "e31_C_per_m2": {"r²SCAN+rVV10": -0.52, "r²SCAN": -0.5, "PBEsol": -0.56, "LDA": -0.59, "HSE06": -0.52}, "e15_C_per_m2": {"r²SCAN+rVV10": -0.31, "r²SCAN": -0.29, "PBEsol": -0.34, "LDA": -0.36, "HSE06": -0.31}, "d33_pm_per_V": {"r²SCAN+rVV10": 4.1, "r²SCAN": 3.9, "PBEsol": 4.7, "LDA": 4.7, "HSE06": 4.2}, "d31_pm_per_V": {"r²SCAN+rVV10": -1.8, "r²SCAN": -1.7, "PBEsol": -2.1, "LDA": -2.1, "HSE06": -1.9}, "d15_pm_per_V": {"r²SCAN+rVV10": -2.8, "r²SCAN": -2.6, "PBEsol": -3.4, "LDA": -3.5, "HSE06": -2.8}, "d33f_pm_per_V": {"r²SCAN+rVV10": 3.07, "r²SCAN": 2.95, "PBEsol": 3.48, "LDA": 3.46, "HSE06": 3.14}, "e31f_C_per_m2": {"r²SCAN+rVV10": -0.85, "r²SCAN": -0.8, "PBEsol": -0.92, "LDA": -0.97, "HSE06": -0.86}, "thickness_coupling_kt2_percent": {"r²SCAN+rVV10": 4.1, "r²SCAN": 3.8, "PBEsol": 4.6, "LDA": 4.9, "HSE06": 4.2}, "C33_GPa": {"r²SCAN+rVV10": 389, "r²SCAN": 387, "PBEsol": 362, "LDA": 383, "HSE06": 383}, "C11_GPa": {"r²SCAN+rVV10": 386, "r²SCAN": 384, "PBEsol": 360, "LDA": 379, "HSE06": 385}, "C12_GPa": {"r²SCAN+rVV10": 137, "r²SCAN": 134, "PBEsol": 133, "LDA": 141, "HSE06": 136}, "C13_GPa": {"r²SCAN+rVV10": 107, "r²SCAN": 104, "PBEsol": 106, "LDA": 112, "HSE06": 107}, "C44_GPa": {"r²SCAN+rVV10": 110, "r²SCAN": 111, "PBEsol": 100, "LDA": 105, "HSE06": 111}, "sound_speed_along_c_km_per_s": {"r²SCAN+rVV10": 10.33, "r²SCAN": 10.3, "PBEsol": 10.02, "LDA": 10.19, "HSE06": 10.27}, "gap_eV": {"r²SCAN+rVV10": 3.09, "r²SCAN": 3.1, "PBEsol": 2.51, "LDA": 2.75, "HSE06": 3.97}, "lattice_constants_A": {"r²SCAN+rVV10": [3.098, 4.998], "r²SCAN": [3.103, 5.005], "PBEsol": [3.105, 5.008], "LDA": [3.079, 4.968], "HSE06": [3.102, 4.996]}, "what_explains_them_in_r²SCAN+rVV10": {"c_over_a": 1.613, "mean_u": 0.3793, "least_and_most_buckling_of_a_column_A": [0.5, 0.71], "volume_per_cation_site_A3": 20.77, "density_g_per_cm3": 3.803, "by_element": {"Al": {"coordination": 3.9, "bond_A": 1.881, "bader_charge_e": 2.5, "born_charge_11_33_e": [2.59, 2.73], "shift_against_N_pm_per_MV_per_cm": 0.22, "shift_against_N_pm_per_percent_of_strain": 0.89}, "Zn": {"coordination": 3.9, "bond_A": 2.007, "bader_charge_e": 1.11, "born_charge_11_33_e": [1.79, 1.91], "shift_against_N_pm_per_MV_per_cm": 0.24, "shift_against_N_pm_per_percent_of_strain": 1.08}, "Si": {"coordination": 3.9, "bond_A": 1.767, "bader_charge_e": 3.15, "born_charge_11_33_e": [3.13, 3.21], "shift_against_N_pm_per_MV_per_cm": 0.17, "shift_against_N_pm_per_percent_of_strain": 0.53}, "N": {"coordination": 3.7, "bond_A": 1.867, "bader_charge_e": -2.38, "born_charge_11_33_e": [-2.54, -2.68]}}, "largest_shear_stress_that_the_held_shape_leaves_GPa": 0.6, "effective_polar_frequency_11_33_per_cm": [639, 603], "ions'_part_of_the_permittivity_33": {"linear": 5.02, "between fields of ±1 MV/cm": 5.02}, "with_the_ions_clamped": {"e33_C_per_m2": -0.56, "C33_GPa": 492}, "ions'_part_of_e33_C_per_m2": {"linear": 1.75, "between strains of ±0.5%": 1.75}}}}, "changes": {"from": "AlN, stress-free", "the wurtzite phase's static permittivity along c": {"r²SCAN+rVV10": 0.53, "r²SCAN": 0.56, "PBEsol": 0.57, "LDA": 0.52, "HSE06": 0.49, "methods_agree_on_the_sign": "yes"}, "the wurtzite phase's e33, in C/m²": {"r²SCAN+rVV10": -0.32, "r²SCAN": -0.32, "PBEsol": -0.33, "LDA": -0.31, "HSE06": -0.33, "methods_agree_on_the_sign": "yes"}, "the wurtzite phase's d33 with its plane clamped, in pm/V": {"r²SCAN+rVV10": -0.85, "r²SCAN": -0.86, "PBEsol": -1.0, "LDA": -0.97, "HSE06": -0.88, "methods_agree_on_the_sign": "yes"}, "the wurtzite phase's thickness coupling kt², in %": {"r²SCAN+rVV10": -2.7, "r²SCAN": -2.6, "PBEsol": -3.0, "LDA": -3.0, "HSE06": -2.9, "methods_agree_on_the_sign": "yes"}, "the wurtzite phase's C33, in GPa": {"r²SCAN+rVV10": 5, "r²SCAN": 3, "PBEsol": 8, "LDA": 12, "HSE06": 2, "methods_agree_on_the_sign": "yes"}}, "r²SCAN+rVV10_structure_of_the_wurtzite_phase": {"cell_A": [[9.294, 0.0, 0.0], [0.0, 10.732, 0.0], [0.0, 0.0, 9.996]], "fractional_positions": {"Al": "0.9987 0.9952 0.9989; 0.1685 0.2479 0.0006; 0.0023 0.1651 0.2498; 0.0017 0.9982 0.5014; 0.1699 0.2487 0.5034; 0.0016 0.1655 0.7491; 0.1660 0.4163 0.7449; 0.9957 0.6662 0.2481; 0.1680 0.9177 0.2491; 0.0033 0.5004 0.5032; 0.9992 0.6668 0.7477; 0.1664 0.9138 0.7486; 0.3310 0.1639 0.2471; 0.4966 0.4183 0.2490; 0.4964 0.2492 0.5020; 0.3311 0.5012 0.0022; 0.5003 0.7484 0.9950; 0.5023 0.9213 0.2529; 0.5019 0.7543 0.5012; 0.5014 0.9157 0.7514; 0.8359 0.2509 0.9971; 0.6655 0.1682 0.2501; 0.6649 0.0026 0.5005; 0.8346 0.2471 0.5011; 0.6628 0.1691 0.7492; 0.8348 0.4167 0.7468; 0.6680 0.4995 0.9983; 0.8295 0.9192 0.2542; 0.6649 0.4998 0.5014; 0.8330 0.7537 0.5015; 0.6676 0.6662 0.7496; 0.8329 0.9193 0.7496", "Zn": "0.1671 0.4120 0.2521; 0.3376 0.9989 0.9971; 0.3355 0.0016 0.5050; 0.3362 0.1647 0.7512; 0.5016 0.4160 0.7501; 0.3366 0.6706 0.7473; 0.6660 0.0021 0.9992; 0.8259 0.7542 0.9977", "Si": "0.0017 0.4994 0.9987; 0.1699 0.7450 0.9980; 0.1593 0.7503 0.4993; 0.4994 0.2544 0.0025; 0.3342 0.6638 0.2486; 0.3288 0.4969 0.5034; 0.8349 0.4177 0.2491; 0.6682 0.6658 0.2555", "N": "0.9984 0.9963 0.1904; 0.1642 0.2420 0.1858; 0.0013 0.1661 0.4383; 0.1728 0.4229 0.4499; 0.0021 0.0005 0.6884; 0.1563 0.2549 0.6888; 0.0014 0.1653 0.9410; 0.1579 0.4215 0.9445; 0.9817 0.5015 0.1786; 0.1749 0.7412 0.1836; 0.0066 0.6668 0.4379; 0.1551 0.8976 0.4344; 0.9988 0.5017 0.6897; 0.1550 0.7508 0.6713; 0.0188 0.6550 0.9449; 0.1544 0.8944 0.9408; 0.3337 0.9956 0.2009; 0.5018 0.2545 0.1840; 0.3329 0.1778 0.4321; 0.4890 0.4274 0.4387; 0.3317 0.9874 0.7003; 0.5087 0.2484 0.6811; 0.3441 0.1835 0.9544; 0.4984 0.4138 0.9600; 0.3401 0.5137 0.1916; 0.5014 0.7369 0.1993; 0.3214 0.6632 0.4325; 0.5106 0.9109 0.4359; 0.3249 0.4990 0.6738; 0.5123 0.7514 0.6822; 0.3248 0.6679 0.9520; 0.5029 0.9048 0.9360; 0.6679 0.0038 0.2011; 0.8330 0.2635 0.1911; 0.6671 0.1729 0.4367; 0.8371 0.4191 0.4262; 0.6682 0.0032 0.6890; 0.8346 0.2512 0.6903; 0.6588 0.1899 0.9416; 0.8453 0.4238 0.9419; 0.6759 0.5040 0.1985; 0.8212 0.7456 0.2063; 0.6666 0.6638 0.4306; 0.8340 0.9179 0.4430; 0.6801 0.5048 0.6835; 0.8350 0.7499 0.6894; 0.6562 0.6569 0.9373; 0.8410 0.9215 0.9323"}}, "run_times": ["one phase's search with PET-MAD, and its r²SCAN+rVV10 relaxations in our DFT code (96 atoms): 139 s on 4 vCPUs (AMD EPYC).", "one phase's search with PET-MAD, and its r²SCAN+rVV10 relaxations in our DFT code (96 atoms): 171 s on 8 vCPUs (AMD EPYC).", "r²SCAN+rVV10 relaxations and responses to fields and strains, for 1 phase, in our DFT code (96 atoms): 850 s on 8 vCPUs (AMD EPYC).", "the phases relaxed again in r²SCAN, in our DFT code, with steps from PET-MAD (96 atoms): 50 s on 4 vCPUs (AMD EPYC).", "r²SCAN relaxations and responses to fields and strains, for 1 phase, in our DFT code (96 atoms): 553 s on 8 vCPUs (AMD EPYC).", "the phases relaxed again in PBEsol, in our DFT code, with steps from PET-MAD (96 atoms): 34 s on 4 vCPUs (AMD EPYC).", "PBEsol relaxations and responses to fields and strains, for 1 phase, in our DFT code (96 atoms): 538 s on 8 vCPUs (AMD EPYC).", "the phases relaxed again in LDA, in our DFT code, with steps from PET-MAD (96 atoms): 32 s on 4 vCPUs (AMD EPYC).", "LDA relaxations and responses to fields and strains, for 1 phase, in our DFT code (96 atoms): 383 s on 8 vCPUs (AMD EPYC).", "HSE06 relaxations and responses to fields and strains, for 1 phase, in our DFT code (96 atoms): 124 s on one H200."]}